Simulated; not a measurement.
{"formula": "Tl8TeI3Cl3", "space_group": "R-3m", "property": "relaxed structure and formation energy", "method": {"name": "r²SCAN+rVV10", "program": "our DFT code"}, "notes": ["A learned potential took the relaxation's first steps, and DFT finished it. No distortion of lower symmetry was looked for, except any that an order of spins or orbitals brings, so the crystal may be unstable against one.", "The values with spin–orbit coupling rest on a further run, with no atom moved. All the others leave it out. In our tests on six compounds, our DFT code and VASP differed by 0.01 eV per atom on average in the coupling's effect on the formation energy.", "The hull is built from a list of measured and predicted phases of these elements, in the same method. Most of those were relaxed by a learned potential and then loosely by DFT, which in a few left the potential's cell as it was.", "Without spin–orbit coupling, which lowers free atoms of Tl, Pb, Bi and Po, the cohesive energy is too high.", "A label such as Tl1 counts that element's sites, in the structure's order.", "Our list of phases has no other structure of this formula, so none was compared.", "Without spin–orbit coupling, the gap in r²SCAN+rVV10 of a halide of Tl or Pb is typically about 10% too narrow.", "With spin–orbit coupling a gap in r²SCAN+rVV10 is usually too narrow, so it needn't be nearer the real one than the gap without."], "structure": {"cell": {"a": 9.093, "c": 23.95}, "sites": [["Tl", "6c", 0, 0, 0.2596], ["Tl", "18h", 0.1603, 0.8397, 0.5909], ["Te", "3a", 0, 0, 0], ["I", "9d", 0.5, 0, 0.5], ["Cl", "9e", 0.5, 0, 0]], "relaxed_in": "r²SCAN+rVV10", "before_relaxation": {"source": "a calculated one from the Alexandria database", "space_group": "R-3m", "cell": {"a": 9.421, "c": 24.204}, "sites": [["Tl", "6c", 0, 0, 0.259], ["Tl", "18h", 0.1658, 0.8342, 0.5922], ["Te", "3a", 0, 0, 0], ["I", "9d", 0.5, 0, 0.5], ["Cl", "9e", 0.5, 0, 0]]}}, "values": {"formation_energy_eV_per_atom": -0.788, "energy_above_hull_meV_per_atom": 60, "cohesive_energy_eV_per_atom": 2.76, "band_gap_eV": 1.51, "gap_is_direct": true, "least_direct_gap_eV": 1.51, "density_g_per_cm3": 6.54, "volume_Å3_per_atom": 38.11, "magnetic_order": "none", "formation_energy_with_spin_orbit_eV_per_atom": -0.707, "band_gap_with_spin_orbit_eV": 1.27, "least_direct_gap_with_spin_orbit_eV": 1.27, "dimensions_of_bonding": 3, "is_polar": false, "nearest_neighbours_Å": {"Tl–Cl": 3.15, "Tl–Te": 3.27, "Tl–I": 3.44}, "neighbours": {"Tl1": "3 Cl at 3.16 Å and 3 I at 3.44 Å [TlCl₃I₃ octahedron, angles 83 to 93°]", "Tl2": "2 Cl at 3.15 Å, 1 Te at 3.27 Å and 2 I at 3.45 Å [TlCl₂TeI₂ square pyramid]", "Te": "6 Tl at 3.27 Å", "I": "6 Tl (2 at 3.44 and 4 at 3.45 Å)", "Cl": "6 Tl (4 at 3.15 and 2 at 3.16 Å)"}, "lowest_mixture_of_other_formulas": [{"formula": "TlCl", "space_group": "Pm-3m", "share_of_atoms": 0.4, "formation_energy_eV_per_atom": -1.214, "structure_is_from": "the Materials Project"}, {"formula": "TlI", "space_group": "Cmcm", "share_of_atoms": 0.333, "formation_energy_eV_per_atom": -0.724, "structure_is_from": "the Materials Project"}, {"formula": "Tl5Te2I", "space_group": "I4/mcm", "share_of_atoms": 0.267, "formation_energy_eV_per_atom": -0.456, "structure_is_by_analogy": true}], "energy_above_that_mixture_meV_per_atom": 60}, "notes_on_the_results": {"notes": ["Through its 3 I and 3 Cl, Tl1 shares edges with 12 Tl, and corners with 6 Tl (Tl–Cl/I–Tl 180°). Through its 1 Te, 2 I and 2 Cl, Tl2 shares edges with 8 Tl, and corners with 9 Tl (Tl–Cl/I/Te–Tl 88 to 180°).", "The formation energy is relative to hcp Tl, trigonal Te, solid I₂ and Cl₂ molecules.", "No moments survive from a start with parallel spins.", "The band gap is direct, at Γ."], "on_the_method": {"known_error": "On compounds with a large volume per atom in our tests, it missed measured formation enthalpies by 0.06 eV per atom and volumes by 1.7% on average. Its competing phases and elements may have used any of our builds. Put on one zero, their energies agreed within 0.13 meV per atom in nine of ten, but about one magnetic run in fifty ended in another state."}}, "run_times": {"relaxation_and_ground_state": ["The learned potential PET-MAD, first guess at the structure, which DFT may not use (15 atoms): 11 s on 4 vCPUs (AMD EPYC).", "Our DFT code, r²SCAN+rVV10 single point, 2 runs (15 atoms, 16 k-points): 12 s and 19 s (spin-polarised) on 4 vCPUs (Intel Xeon).", "Our DFT code, r²SCAN+rVV10 relaxation (15 atoms, 16 k-points, 7 steps): 31 s on 4 vCPUs (Intel Xeon).", "Our DFT code, r²SCAN+rVV10 relaxation (15 atoms, 4×4×4 k-mesh, 3 steps): 13 s on 16 vCPUs (Intel Xeon).", "Our DFT code, r²SCAN+rVV10 single point with band energies (15 atoms, 16 k-points, bands at 30 k-points): 8 s on 16 vCPUs (Intel Xeon).", "Our DFT code, r²SCAN+rVV10 single point with band energies (15 atoms, 16 k-points, bands at 3 k-points): 13 s on 4 vCPUs (Intel Xeon).", "Our DFT code, r²SCAN+rVV10+SOC single point with band energies, 2 runs (15 atoms, 16 k-points): 18 s (with a search for the band edges over many further k-points) and 22 s (bands at 8 k-points) on 16 vCPUs (Intel Xeon).", "Together these used 22 vCPU-minutes."]}}